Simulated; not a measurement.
{"formula": "VSbO4", "space_group": "I4_1md", "property": "Mössbauer parameters", "of": {"nucleus": "121Sb"}, "method": {"name": "r²SCAN", "program": "dft", "known_error": "In our tests its isomer shifts missed 16 measured ones by 0.5 mm/s on average, and its quadrupole couplings missed 83 measured ones of various elements, three of them Sb's, by 10% in the median."}, "notes": ["The parameters are for atoms at rest. Velocities are for the γ ray of 37.13 keV. The coupling is eQVzz, for the ground level's tabulated quadrupole moment Q of −543 mb (Stone, IAEA, INDC(NDS)-0833, 2021).", "The hyperfine field rests on the calculated magnetic order, leaves out its orbital and dipolar parts, and isn't given as a value. At Sb in Pd₂MnSb it was 15% too large (Phys. Rev. C 13, OSTI 7362589).", "The isomer shift is against InSb, from the density at the nucleus by a straight line that is fitted to the measured shifts of 16 sites. In our tests that line put InSb itself at +0.47 mm/s, and not at zero. How well it ranks similar crystals hasn't been tested.", "Spin–orbit coupling is left out, which can move the gradients at and beside Sb. In our tests it moved some heavy elements' by next to nothing, and Bi's in Bi₂Se₃ by over half.", "The gradients are those of the magnetic state, whose order, uneven filling of the orbitals or slight distortion can give a site a gradient or an asymmetry that the structure's symmetry forbids.", "The remaining notes are on the crystal's structure and ground state.", "r²SCAN can choose the wrong magnetic order, or give one to a crystal that really has none."], "caution": "The crystal's structure or ground state is in some doubt; see the notes after the results.", "structure": {"cell": {"a": 6.517, "c": 6.215}, "sites": [["V", "4a", 0, 0, 0], ["Sb", "4a", 0, 0, 0.4862], ["O", "8b", 0, 0.1923, 0.7371], ["O", "8b", 0, 0.1983, 0.2463]], "relaxed_in": "r²SCAN", "starting_structure": "a calculated one from the Materials Project"}, "values": {"sites": {"Sb": {"isomer_shift_mm_per_s": 7.39, "quadrupole_coupling_mm_per_s": 2.23, "Vzz_1e21_V_per_m2": -5.09, "asymmetry": 0.69, "Vzz_axis": "along c", "contact_hyperfine_field_T": null}}}, "ground_state": {"method": "r²SCAN", "program": "dft", "energy_above_hull_meV_per_atom": 0, "magnetic_order": "ferromagnetic"}, "notes_on_the_results": {"notes": ["At Sb the calculation gives a contact hyperfine field of +96.7 T, counted as positive along the crystal's net spin moment.", "By Löwdin's projections, Sb's valence shell holds 1.02 s and 1.74 p electrons, of which the p orbital along the axis of Vzz holds 0.58 electrons, and the two across it 0.58 each on average. These counts move charge from anions to cations, so they compare only between sites with like neighbours, and to about 0.03 electron. In our tests an imbalance of under 0.2 electron followed the gradient poorly. In a few test crystals an s electron was worth about −19 mm/s of shift, and a p electron +1.", "The remaining notes are on the crystal's structure and ground state.", "The gap depends on the magnetic order: on the k-points of the final runs in r²SCAN, an order with opposed spins at +2.3 meV per V has a gap about 0.3 eV wider than the given order's.", "Without a U, the gap in r²SCAN of a compound with moments on an open d shell can be several times too narrow."]}, "run_times": {"this_property": ["r²SCAN single point with electric field gradients (12 atoms, 256 k-points, spin-polarised): 31 s on 4 vCPUs (AMD EPYC).", "r²SCAN single point (12 atoms, 256 k-points, spin-polarised): 40 s on 4 vCPUs (AMD EPYC).", "Together these used 4.7 vCPU-minutes."]}}